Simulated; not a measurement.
{"formula": "NbRh", "space_group": "Pmma", "property": "Bader charges", "method": {"name": "r²SCAN, with Bader's analysis of the density", "program": "our DFT code", "known_error": "In our tests on over 100 crystals, our DFT code's and VASP's mean charges of an element differed by 0.01 e in the median, and by about 0.3 e at most, in perchlorates, where our DFT code's match a calculation with all the electrons."}, "notes": ["Sites are numbered by element in the order of the structure's list, and are given only where an element's atoms differ by 0.05 e or more.", "A Bader charge is not an oxidation state: in a salt it's usually smaller, and in an alloy it also counts how the atoms share the space.", "Our own script averages the atoms' charges, and gives any maximum of the density on a bond between two like atoms of a non-metal or metalloid to those atoms.", "Electrons between the atoms, as in an electride, count as an atom's unless the density has a maximum there."], "caution": "The crystal's structure or ground state is in some doubt; see the notes after the results.", "values": {"mean_charges_e": {"Nb": 1.04, "Rh": -1.04}, "charges_of_unlike_sites_e": {"Nb1": 1.08, "Nb2": 1.02}, "mean_basin_volumes_Å3": {"Nb": 13.6, "Rh": 17.7}}, "structure": {"cell": {"a": 13.683, "b": 2.843, "c": 4.826}, "sites": [["Nb", "2e", 0.25, 0, 0.0471], ["Nb", "4i", 0.0846, 0, 0.6704], ["Rh", "2f", 0.25, 0.5, 0.5345], ["Rh", "4j", 0.0826, 0.5, 0.1724]], "relaxed_in": "r²SCAN", "starting_structure": "a calculated one from the Materials Project"}, "ground_state": {"method": "r²SCAN", "program": "our DFT code", "energy_above_hull_meV_per_atom": 6, "magnetic_order": "none"}, "notes_on_the_results": {"notes": ["The remaining notes are on the crystal's structure and ground state.", "Another structure of this formula, a measured one (COD 2310202) in space group P4/mmm, lies 6 meV per atom below the crystal."]}, "run_times": {"this_property": ["Our DFT code, r²SCAN single point with Bader charges (12 atoms, 486 k-points): 16 s on 16 vCPUs (Intel Xeon)."]}}